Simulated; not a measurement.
{"formula": "PtBe5", "space_group": "F-43m", "property": "Pockels effect", "method": {"name": "r²SCAN perturbation theory for χ⁽²⁾, the Raman tensors, the Born charges and the vibrations at Γ, in a clamped cell at 0 K and at low optical frequency", "program": "The DFT code, with our own scripts for combining those by Veithen, Gonze and Ghosez's formula", "known_error": "The error of these figures isn't known, since our tests against measurement counted no such run."}, "notes": ["A direction in square brackets is a lattice vector's.", "The values leave out spin–orbit coupling.", "The remaining notes are on the crystal's structure and ground state.", "In an intermetallic compound, boride, carbide or silicide of a transition metal, the gap in r²SCAN can be too wide as well as too narrow."], "caution": "Some of these results are doubtful; see the notes after them.", "values": {"largest_r_pm_per_V": null, "largest_n3r_pm_per_V": null, "largest_n3r_over_the_permittivity_along_the_field_pm_per_V": null}, "structure": {"cell": {"a": 5.961}, "sites": [["Pt", "4a", 0, 0, 0], ["Be", "4c", 0.25, 0.25, 0.25], ["Be", "16e", 0.6245, 0.6245, 0.6245]], "relaxed_in": "r²SCAN", "starting_structure": "a calculated one from the Materials Project"}, "ground_state": {"method": "r²SCAN", "program": "dft", "energy_above_hull_meV_per_atom": 0, "magnetic_order": "none"}, "notes_on_the_results": {"notes": ["This run failed a check, so its figures are only in these notes, as calculated, and aren't given as values. In r²SCAN the gap is only 0.12 eV, under our limit of 0.3 eV, below which a response of third order may be far off.", "The electrons' response keeps r²SCAN's own gap, which is about 0.3 eV on its k-mesh, though a mesh can miss the band edges. The cell is clamped, as above its acoustic resonances, so the part that a piezoelectric strain adds is left out.", "r in pm/V, with its electrons' and its ions' parts in brackets, and x, y and z along a, b and c: r₄₁ = −1.57 (−0.77, −0.80), and symmetry gives the rest.", "The largest coefficient for any polarisation of the light and direction of the field is 1.81 pm/V, for light polarised along [111] and a field along [111]. The clamped permittivity along that field is 31.3.", "Of that coefficient, taken as positive, the electrons give +0.89 pm/V and the ions +0.93. The ions' largest part comes from the vibration at 282 cm⁻¹ (+0.94 pm/V, with its kinetic energy 83% on Be and 17% on Pt).", "The electrons' refractive index n at low frequency is 4.504. A field E changes the refractive index n by −n³rE/2.", "The product n³r reaches 166 pm/V, for about the same light and field as r.", "The ratio of n³r to the clamped permittivity along the field reaches 5.30 pm/V, for about the same light and field as r."]}, "run_times": {"this_property": ["r²SCAN DFPT Raman tensors and χ⁽²⁾ with their ground state (6 atoms, 6×6×6 k-mesh, 10×10×10 k-mesh for the density and further k-points of its own for the field's response): 43 s on 16 vCPUs (Intel Xeon).", "r²SCAN DFPT Γ-point phonons, permittivity and Born charges with their ground state (6 atoms, 9×9×9 k-mesh, 11×11×11 k-mesh for the density and further k-points of its own for the field's response): 13 s on 16 vCPUs (AMD EPYC).", "Together these used 15 vCPU-minutes."]}}